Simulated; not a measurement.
{"series": "A free film of monoclinic (P2₁/c) ZrO2 with (111) faces, at its crystal's own lattice, with 4 × (H2O taken up) on each face of the cell", "what_changes": "the thickness", "about": "These values are gathered from the members' own records, and the series may have further members that aren't given here. A pair of members is compared in the methods that have both. The methods disagree on it if two put it in opposite orders, each by more than any stated margin, and it's otherwise too close to tell if one is within that margin. Signs are counted likewise. A percentage is null where the mean size is within the margin. Agreement between methods doesn't show that they're right.", "quantities": [{"quantity": "the mean surface energy of its two faces, against free H2O at 0 K, in J/m²", "methods_and_checks": ["Single points, in VASP unless another code is named, on r²SCAN+rVV10 structures that the learned potential PET-MAD searched, at 0 K with static nuclei. One-shot HSE06 is HSE06's energy and levels on r²SCAN+rVV10's orbitals, without self-consistency. r²SCAN+rVV10's adsorption energies of water, with no vibrations, against 10 heats measured on oxides' powders: 39% off on average (our mark is 25%), and 10 are too large in size; the changes between them are 59% off (mark 50%), and 26 of 33 go the right way. This missed our marks. r²SCAN+rVV10's adsorption energies of water and ammonia, with no vibrations, against 6 from thermal desorption off single faces of TiO2 and MgO: 24% off on average (our mark is 25%), and 5 are too large in size; the changes between them are 40% off (mark 50%), and 6 of 6 go the right way. This met our marks. r²SCAN+rVV10's surface energies with water, against 7 measured on powders: 62% off on average (our mark is 25%), and 0 are too large in size; the changes between them are 92% off (mark 50%), and 13 of 17 go the right way. This missed our marks. A search with twice the effort, from another seed, found a lower form, by over 0.02 J/m², in 3 of 34 films with an ending or moved ions that keep their phase. The largest gain was 0.09 J/m², or 8% of their mean surface energy. The records give the forms so found, but a film with no such start may have missed as much."], "members": [{"member": "2 layers", "r²SCAN+rVV10": -0.175, "r²SCAN": -0.196, "PBEsol": -0.23, "LDA": -0.51, "one-shot HSE06": -0.072, "HSE06": -0.078}, {"member": "3 layers", "r²SCAN+rVV10": -0.173, "r²SCAN": -0.199, "PBEsol": -0.234, "LDA": -0.516, "one-shot HSE06": -0.077, "HSE06": -0.083}, {"member": "5 layers", "r²SCAN+rVV10": -0.164, "r²SCAN": -0.193, "PBEsol": -0.229, "LDA": -0.511, "one-shot HSE06": -0.07}, {"member": "8 layers", "r²SCAN+rVV10": -0.164, "r²SCAN": -0.194, "PBEsol": -0.23, "LDA": -0.512, "one-shot HSE06": -0.071}], "agreement": {"margin": 0.02, "all methods": {"on_each_member's_sign": {"agree": 4, "disagree": 0}, "on_each_pair's_order": {"agree": 0, "disagree": 0, "too_close_to_tell": 6}}, "r²SCAN against r²SCAN+rVV10": {"on_each_member's_sign": {"agree": 4, "disagree": 0}, "on_each_pair's_order": {"agree": 0, "disagree": 0, "too_close_to_tell": 6}, "mean_difference": -0.0265, "mean_absolute_difference_as_percent_of_the_mean_size": 15.7, "mean_absolute_difference_in_changes_between_members_as_percent_of_their_mean_size": null}, "PBEsol against r²SCAN+rVV10": {"on_each_member's_sign": {"agree": 4, "disagree": 0}, "on_each_pair's_order": {"agree": 0, "disagree": 0, "too_close_to_tell": 6}, "mean_difference": -0.0618, "mean_absolute_difference_as_percent_of_the_mean_size": 36.5, "mean_absolute_difference_in_changes_between_members_as_percent_of_their_mean_size": null}, "LDA against r²SCAN+rVV10": {"on_each_member's_sign": {"agree": 4, "disagree": 0}, "on_each_pair's_order": {"agree": 0, "disagree": 0, "too_close_to_tell": 6}, "mean_difference": -0.343, "mean_absolute_difference_as_percent_of_the_mean_size": 203.1, "mean_absolute_difference_in_changes_between_members_as_percent_of_their_mean_size": null}, "one-shot HSE06 against r²SCAN+rVV10": {"on_each_member's_sign": {"agree": 4, "disagree": 0}, "on_each_pair's_order": {"agree": 0, "disagree": 0, "too_close_to_tell": 6}, "mean_difference": 0.0965, "mean_absolute_difference_as_percent_of_the_mean_size": 57.1, "mean_absolute_difference_in_changes_between_members_as_percent_of_their_mean_size": null}, "HSE06 against r²SCAN+rVV10": {"on_each_member's_sign": {"agree": 2, "disagree": 0}, "on_each_pair's_order": {"agree": 0, "disagree": 0, "too_close_to_tell": 1}, "mean_difference": 0.0935, "mean_absolute_difference_as_percent_of_the_mean_size": 53.7, "mean_absolute_difference_in_changes_between_members_as_percent_of_their_mean_size": null}}}, {"quantity": "the film's energy over the compound's usual crystal, against free H2O at 0 K, in meV per cation", "methods_and_checks": ["Single points, in VASP unless another code is named, on r²SCAN+rVV10 structures that the learned potential PET-MAD searched, at 0 K with static nuclei. One-shot HSE06 is HSE06's energy and levels on r²SCAN+rVV10's orbitals, without self-consistency. r²SCAN+rVV10's adsorption energies of water, with no vibrations, against 10 heats measured on oxides' powders: 39% off on average (our mark is 25%), and 10 are too large in size; the changes between them are 59% off (mark 50%), and 26 of 33 go the right way. This missed our marks. r²SCAN+rVV10's adsorption energies of water and ammonia, with no vibrations, against 6 from thermal desorption off single faces of TiO2 and MgO: 24% off on average (our mark is 25%), and 5 are too large in size; the changes between them are 40% off (mark 50%), and 6 of 6 go the right way. This met our marks. r²SCAN+rVV10's surface energies with water, against 7 measured on powders: 62% off on average (our mark is 25%), and 0 are too large in size; the changes between them are 92% off (mark 50%), and 13 of 17 go the right way. This missed our marks. A search with twice the effort, from another seed, found a lower form, by over 0.02 J/m², in 3 of 34 films with an ending or moved ions that keep their phase. The largest gain was 0.09 J/m², or 8% of their mean surface energy. The records give the forms so found, but a film with no such start may have missed as much."], "members": [{"member": "2 layers", "r²SCAN+rVV10": -134.6, "r²SCAN": -150.9, "PBEsol": -177.5, "LDA": -393.3, "one-shot HSE06": -55.3, "HSE06": -60.0}, {"member": "3 layers", "r²SCAN+rVV10": -89.1, "r²SCAN": -102.5, "PBEsol": -120.2, "LDA": -265.1, "one-shot HSE06": -39.7, "HSE06": -42.9}, {"member": "5 layers", "r²SCAN+rVV10": -50.5, "r²SCAN": -59.6, "PBEsol": -70.7, "LDA": -157.5, "one-shot HSE06": -21.7}, {"member": "8 layers", "r²SCAN+rVV10": -31.6, "r²SCAN": -37.4, "PBEsol": -44.4, "LDA": -98.7, "one-shot HSE06": -13.7}], "agreement": {"margin": 3.0, "all methods": {"on_each_member's_sign": {"agree": 4, "disagree": 0}, "on_each_pair's_order": {"agree": 6, "disagree": 0}}, "r²SCAN against r²SCAN+rVV10": {"on_each_member's_sign": {"agree": 4, "disagree": 0}, "on_each_pair's_order": {"agree": 6, "disagree": 0}, "mean_difference": -11.2, "mean_absolute_difference_as_percent_of_the_mean_size": 14.6, "mean_absolute_difference_in_changes_between_members_as_percent_of_their_mean_size": 10.3}, "PBEsol against r²SCAN+rVV10": {"on_each_member's_sign": {"agree": 4, "disagree": 0}, "on_each_pair's_order": {"agree": 6, "disagree": 0}, "mean_difference": -26.8, "mean_absolute_difference_as_percent_of_the_mean_size": 35.0, "mean_absolute_difference_in_changes_between_members_as_percent_of_their_mean_size": 29.1}, "LDA against r²SCAN+rVV10": {"on_each_member's_sign": {"agree": 4, "disagree": 0}, "on_each_pair's_order": {"agree": 6, "disagree": 0}, "mean_difference": -152.0, "mean_absolute_difference_as_percent_of_the_mean_size": 199.1, "mean_absolute_difference_in_changes_between_members_as_percent_of_their_mean_size": 185.2}, "one-shot HSE06 against r²SCAN+rVV10": {"on_each_member's_sign": {"agree": 4, "disagree": 0}, "on_each_pair's_order": {"agree": 6, "disagree": 0}, "mean_difference": 43.8, "mean_absolute_difference_as_percent_of_the_mean_size": 57.4, "mean_absolute_difference_in_changes_between_members_as_percent_of_their_mean_size": 58.9}, "HSE06 against r²SCAN+rVV10": {"on_each_member's_sign": {"agree": 2, "disagree": 0}, "on_each_pair's_order": {"agree": 1, "disagree": 0}, "mean_difference": 60.4, "mean_absolute_difference_as_percent_of_the_mean_size": 54.0, "mean_absolute_difference_in_changes_between_members_as_percent_of_their_mean_size": 62.4}}}, {"quantity": "the film's gap, in eV", "methods_and_checks": ["Single points, in VASP unless another code is named, on r²SCAN+rVV10 structures that the learned potential PET-MAD searched, at 0 K with static nuclei. One-shot HSE06 is HSE06's energy and levels on r²SCAN+rVV10's orbitals, without self-consistency. The crystals' ionisation energies in HSE06, one-shot or self-consistent, against 9 from photoemission on oxides and GaN: 7% off on average (our mark is 10%), and 3 are too large in size; the changes between them are 71% off (mark 50%), and 24 of 27 go the right way. This missed our marks. A search with twice the effort, from another seed, found a lower form, by over 0.02 J/m², in 3 of 34 films with an ending or moved ions that keep their phase. The largest gain was 0.09 J/m², or 8% of their mean surface energy. The records give the forms so found, but a film with no such start may have missed as much. With hydrogen on the faces, the levels depend on which of several nearly tied arrangements is lowest. In 33 of our first 94 watered films with several forms, those within 0.1 eV of each other differed by over 0.5 eV in the vacuum's step, and by up to 1.9 eV, or 30% of an ionisation energy. One-shot gaps are wider than self-consistent ones by 10% in TiO2, 32% in CeO2, and within 5% of them in our other compounds that had both."], "members": [{"member": "2 layers", "r²SCAN+rVV10": 4.58, "one-shot HSE06": 5.82, "HSE06": 5.72}, {"member": "3 layers", "r²SCAN+rVV10": 4.51, "one-shot HSE06": 5.74, "HSE06": 5.64}, {"member": "5 layers", "r²SCAN+rVV10": 4.3, "one-shot HSE06": 5.48}, {"member": "8 layers", "r²SCAN+rVV10": 4.21, "one-shot HSE06": 5.38}], "agreement": {"margin": 0.05, "all methods": {"on_each_member's_sign": {"agree": 4, "disagree": 0}, "on_each_pair's_order": {"agree": 6, "disagree": 0}}, "one-shot HSE06 against r²SCAN+rVV10": {"on_each_member's_sign": {"agree": 4, "disagree": 0}, "on_each_pair's_order": {"agree": 6, "disagree": 0}, "mean_difference": 1.21, "mean_absolute_difference_as_percent_of_the_mean_size": 27.4, "mean_absolute_difference_in_changes_between_members_as_percent_of_their_mean_size": 19.7}, "HSE06 against r²SCAN+rVV10": {"on_each_member's_sign": {"agree": 2, "disagree": 0}, "on_each_pair's_order": {"agree": 1, "disagree": 0}, "mean_difference": 1.13, "mean_absolute_difference_as_percent_of_the_mean_size": 25.0, "mean_absolute_difference_in_changes_between_members_as_percent_of_their_mean_size": 14.3}}}, {"quantity": "the crystal's ionisation energy through the film's faces, as their mean, in eV", "methods_and_checks": ["Single points, in VASP unless another code is named, on r²SCAN+rVV10 structures that the learned potential PET-MAD searched, at 0 K with static nuclei. One-shot HSE06 is HSE06's energy and levels on r²SCAN+rVV10's orbitals, without self-consistency. The crystals' ionisation energies in HSE06, one-shot or self-consistent, against 9 from photoemission on oxides and GaN: 7% off on average (our mark is 10%), and 3 are too large in size; the changes between them are 71% off (mark 50%), and 24 of 27 go the right way. This missed our marks. A search with twice the effort, from another seed, found a lower form, by over 0.02 J/m², in 3 of 34 films with an ending or moved ions that keep their phase. The largest gain was 0.09 J/m², or 8% of their mean surface energy. The records give the forms so found, but a film with no such start may have missed as much. With hydrogen on the faces, the levels depend on which of several nearly tied arrangements is lowest. In 33 of our first 94 watered films with several forms, those within 0.1 eV of each other differed by over 0.5 eV in the vacuum's step, and by up to 1.9 eV, or 30% of an ionisation energy. One-shot gaps are wider than self-consistent ones by 10% in TiO2, 32% in CeO2, and within 5% of them in our other compounds that had both."], "members": [{"member": "2 layers", "r²SCAN+rVV10": 6.45, "one-shot HSE06": 7.18, "HSE06": 7.17}, {"member": "3 layers", "r²SCAN+rVV10": 6.37, "one-shot HSE06": 7.1, "HSE06": 7.08}, {"member": "5 layers", "r²SCAN+rVV10": 6.4, "one-shot HSE06": 7.13}, {"member": "8 layers", "r²SCAN+rVV10": 6.42, "one-shot HSE06": 7.15}], "agreement": {"margin": 0.05, "all methods": {"on_each_member's_sign": {"agree": 4, "disagree": 0}, "on_each_pair's_order": {"agree": 1, "disagree": 0, "too_close_to_tell": 5}}, "one-shot HSE06 against r²SCAN+rVV10": {"on_each_member's_sign": {"agree": 4, "disagree": 0}, "on_each_pair's_order": {"agree": 1, "disagree": 0, "too_close_to_tell": 5}, "mean_difference": 0.73, "mean_absolute_difference_as_percent_of_the_mean_size": 11.4, "mean_absolute_difference_in_changes_between_members_as_percent_of_their_mean_size": null}, "HSE06 against r²SCAN+rVV10": {"on_each_member's_sign": {"agree": 2, "disagree": 0}, "on_each_pair's_order": {"agree": 1, "disagree": 0}, "mean_difference": 0.715, "mean_absolute_difference_as_percent_of_the_mean_size": 11.2, "mean_absolute_difference_in_changes_between_members_as_percent_of_their_mean_size": 12.5}}}, {"quantity": "the energy of the change from the bare film, against free H2O at 0 K, in eV for each (H2O taken up)", "methods_and_checks": ["Single points, in VASP unless another code is named, on r²SCAN+rVV10 structures that the learned potential PET-MAD searched, at 0 K with static nuclei. One-shot HSE06 is HSE06's energy and levels on r²SCAN+rVV10's orbitals, without self-consistency. r²SCAN+rVV10's adsorption energies of water, with no vibrations, against 10 heats measured on oxides' powders: 39% off on average (our mark is 25%), and 10 are too large in size; the changes between them are 59% off (mark 50%), and 26 of 33 go the right way. This missed our marks. r²SCAN+rVV10's adsorption energies of water and ammonia, with no vibrations, against 6 from thermal desorption off single faces of TiO2 and MgO: 24% off on average (our mark is 25%), and 5 are too large in size; the changes between them are 40% off (mark 50%), and 6 of 6 go the right way. This met our marks. r²SCAN+rVV10's surface energies with water, against 7 measured on powders: 62% off on average (our mark is 25%), and 0 are too large in size; the changes between them are 92% off (mark 50%), and 13 of 17 go the right way. This missed our marks. A search with twice the effort, from another seed, found a lower form, by over 0.02 J/m², in 3 of 34 films with an ending or moved ions that keep their phase. The largest gain was 0.09 J/m², or 8% of their mean surface energy. The records give the forms so found, but a film with no such start may have missed as much."], "members": [{"member": "2 layers", "r²SCAN+rVV10": -1.306, "r²SCAN": -1.163, "PBEsol": -1.146, "LDA": -1.545, "one-shot HSE06": -0.997, "HSE06": -1.001}, {"member": "3 layers", "r²SCAN+rVV10": -1.321, "r²SCAN": -1.174, "PBEsol": -1.157, "LDA": -1.556, "one-shot HSE06": -1.006, "HSE06": -1.01}, {"member": "5 layers", "r²SCAN+rVV10": -1.332, "r²SCAN": -1.183, "PBEsol": -1.166, "LDA": -1.565, "one-shot HSE06": -1.012}, {"member": "8 layers", "r²SCAN+rVV10": -1.333, "r²SCAN": -1.183, "PBEsol": -1.167, "LDA": -1.566, "one-shot HSE06": -1.013}], "agreement": {"margin": 0.03, "all methods": {"on_each_member's_sign": {"agree": 4, "disagree": 0}, "on_each_pair's_order": {"agree": 0, "disagree": 0, "too_close_to_tell": 6}}, "r²SCAN against r²SCAN+rVV10": {"on_each_member's_sign": {"agree": 4, "disagree": 0}, "on_each_pair's_order": {"agree": 0, "disagree": 0, "too_close_to_tell": 6}, "mean_difference": 0.147, "mean_absolute_difference_as_percent_of_the_mean_size": 11.1, "mean_absolute_difference_in_changes_between_members_as_percent_of_their_mean_size": null}, "PBEsol against r²SCAN+rVV10": {"on_each_member's_sign": {"agree": 4, "disagree": 0}, "on_each_pair's_order": {"agree": 0, "disagree": 0, "too_close_to_tell": 6}, "mean_difference": 0.164, "mean_absolute_difference_as_percent_of_the_mean_size": 12.4, "mean_absolute_difference_in_changes_between_members_as_percent_of_their_mean_size": null}, "LDA against r²SCAN+rVV10": {"on_each_member's_sign": {"agree": 4, "disagree": 0}, "on_each_pair's_order": {"agree": 0, "disagree": 0, "too_close_to_tell": 6}, "mean_difference": -0.235, "mean_absolute_difference_as_percent_of_the_mean_size": 17.8, "mean_absolute_difference_in_changes_between_members_as_percent_of_their_mean_size": null}, "one-shot HSE06 against r²SCAN+rVV10": {"on_each_member's_sign": {"agree": 4, "disagree": 0}, "on_each_pair's_order": {"agree": 0, "disagree": 0, "too_close_to_tell": 6}, "mean_difference": 0.316, "mean_absolute_difference_as_percent_of_the_mean_size": 23.9, "mean_absolute_difference_in_changes_between_members_as_percent_of_their_mean_size": null}, "HSE06 against r²SCAN+rVV10": {"on_each_member's_sign": {"agree": 2, "disagree": 0}, "on_each_pair's_order": {"agree": 0, "disagree": 0, "too_close_to_tell": 1}, "mean_difference": 0.308, "mean_absolute_difference_as_percent_of_the_mean_size": 23.4, "mean_absolute_difference_in_changes_between_members_as_percent_of_their_mean_size": null}}}, {"quantity": "the mean surface stress, in N/m", "methods_and_checks": ["Single points, in VASP unless another code is named, on r²SCAN+rVV10 structures that the learned potential PET-MAD searched, at 0 K with static nuclei. One-shot HSE06 is HSE06's energy and levels on r²SCAN+rVV10's orbitals, without self-consistency. It hasn't been checked against measurements. A search with twice the effort, from another seed, found a lower form, by over 0.02 J/m², in 3 of 34 films with an ending or moved ions that keep their phase. The largest gain was 0.09 J/m², or 8% of their mean surface energy. The records give the forms so found, but a film with no such start may have missed as much."], "members": [{"member": "2 layers", "r²SCAN+rVV10": 0.47}, {"member": "3 layers", "r²SCAN+rVV10": 0.32}, {"member": "5 layers", "r²SCAN+rVV10": 0.32}, {"member": "8 layers", "r²SCAN+rVV10": 0.33}]}]}